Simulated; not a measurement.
{"formula": "TiPtSn", "space_group": "F-43m", "property": "large polarons", "method": {"name": "r²SCAN, by Fröhlich's model and Feynman's solution of it, from the band masses, the Born charges and the vibrations at Γ", "program": "dft", "known_error": "In our tests on six simple semiconductors and halides, the electrons' coupling lay within 20% of the value that follows from measurements in five (listed by Devreese, arXiv:cond-mat/0004497) and was half of it in CuCl (whose measured phonon we took from memory), and holes, edges of d or f bands and compounds of Pb, Bi or Po weren't tested."}, "notes": ["Spin–orbit coupling is left out. Where the edge is made of the p, d or f levels of Pt or Sn, it can change a mass severalfold, and the other values change with the mass.", "Masses are in electron masses, at the polar phonons' energy from each band edge, and α is the Fröhlich coupling. The model leaves out short-range forces, which can trap a carrier whatever its α.", "The remaining notes are on the crystal's structure and ground state.", "In an intermetallic compound, boride, carbide or silicide of a transition metal, the gap in r²SCAN can be too wide as well as too narrow.", "With spin–orbit coupling a gap in r²SCAN is usually too narrow, so it needn't be nearer the real one than the gap without."], "caution": "Some of these results are doubtful; see the notes after them.", "values": {"electron_frohlich_coupling": 0.245, "electron_polaron_binding_meV": 7.0, "electron_polaron_mass_m_e": 0.74, "hole_frohlich_coupling": 0.337, "hole_polaron_binding_meV": 9.7, "hole_polaron_mass_m_e": 1.4, "mean_longitudinal_polar_phonon_meV": 29}, "structure": {"cell": {"a": 6.188}, "sites": [["Ti", "4a", 0, 0, 0], ["Pt", "4c", 0.25, 0.25, 0.25], ["Sn", "4b", 0.5, 0.5, 0.5]], "relaxed_in": "r²SCAN", "starting_structure": "a measured one from the Crystallography Open Database"}, "ground_state": {"method": "r²SCAN", "program": "dft", "energy_above_hull_meV_per_atom": 0, "magnetic_order": "none"}, "notes_on_the_results": {"notes": ["ε∞ is 18.25 and ε₀ is 24.0, and 1/ε∞ − 1/ε₀, as a mean over directions, is 0.0131. The longitudinal polar modes that screen most lie between 23 and 30 meV.", "Electrons, at X: the conductivity mass is 0.71, and α uses ⟨√m⟩² = 0.74. Summed over the polar modes, α is 0.25, and with a mean phonon of 29 meV the length √(ħ/2mω) is 13.4 Å. The polaron is bound by 7.0 meV, and its mass is 0.74. With the band's anisotropy, the coupling is taken to add to the polaron's mass as α = 0.27 would in a round band. By direction and band, the masses run from about 0.46 to 1.8 or more, so one mass stands for them only roughly.", "Holes, at Γ: the conductivity mass is 1.3, and α uses ⟨√m⟩² = 1.4, over 3 bands. Summed over the polar modes, α is 0.34, and with a mean phonon of 29 meV the length √(ħ/2mω) is 9.8 Å. The polaron is bound by 9.7 meV, and its mass is 1.4. With the band's anisotropy, the coupling is taken to add to the polaron's mass as α = 0.38 would in a round band. By direction and band, the masses run from about 0.28 to 6.5 or more, so one mass stands for them only roughly.", "With so narrow a calculated gap, ε∞ and a light band's mass can be far off, and the polarons' values with them."]}, "run_times": {"this_property": ["r²SCAN DFPT Γ-point phonons, permittivity and Born charges with their ground state (3 atoms, 6×6×6 k-mesh, 6×6×6 k-mesh for the field's response in a reduced basis): 43 s on 4 vCPUs (AMD EPYC).", "r²SCAN single point with band energies, 2 runs (3 atoms, 6×6×6 k-mesh): 3 s (bands at 49 k-points) and 4 s (bands at 56 k-points) on 4 vCPUs (AMD EPYC).", "Together these used 3.3 vCPU-minutes."]}}